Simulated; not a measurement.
{"formula": "CaPdGa", "space_group": "Pnma", "property": "electric field gradients and quadrupole couplings", "method": {"name": "r²SCAN", "program": "our DFT code", "known_error": "In our tests on 74 crystals, 83 quadrupole couplings of various elements lay typically 10% from the measured ones, and within 25% four times in five, though small ones can be far off."}, "notes": ["The gradients are for atoms at rest. Vzz is the tensor's principal value of largest size. A coupling is the size of eQVzz/h, for the isotope's tabulated quadrupole moment Q (Stone, IAEA, INDC(NDS)-0833, 2021).", "The gradient at Pd is what is left of large parts that cancel. In our repeats of gradients over 0.3 × 10²¹ V/m² that passed our other checks, our DFT code's and VASP's sizes differed by over a quarter at 3 of 36 sites of Pd and 12 of 55 of Pt."], "caution": "Some of these results are doubtful; see the notes after them.", "values": {"sites": {"Ca": {"Vzz_1e21_V_per_m2": 0.99, "asymmetry": 0.29, "isotope": "43Ca", "quadrupole_coupling_size_MHz": 0.974, "highest_NQR_line_MHz": 0.207}, "Pd": {"Vzz_1e21_V_per_m2": 6.17, "asymmetry": 0.03, "isotope": "105Pd", "quadrupole_coupling_size_MHz": 98.5, "highest_NQR_line_MHz": 29.6}, "Ga": {"Vzz_1e21_V_per_m2": 2.86, "asymmetry": 0.75, "Vzz_axis": "towards a neighbouring Pd", "isotope": "69Ga", "quadrupole_coupling_size_MHz": 11.8, "highest_NQR_line_MHz": 6.45}}}, "structure": {"cell": {"a": 7.127, "b": 4.463, "c": 7.574}, "sites": [["Ca", "4c", 0.0148, 0.25, 0.1881], ["Pd", "4c", 0.2993, 0.25, 0.8957], ["Ga", "4c", 0.166, 0.25, 0.5757]], "relaxed_in": "r²SCAN", "starting_structure": "a calculated one from the Alexandria database"}, "ground_state": {"method": "r²SCAN", "program": "our DFT code", "energy_above_hull_meV_per_atom": 0, "magnetic_order": "none"}, "notes_on_the_results": {"notes": ["At Ga, a coarser mesh of k-points changes the gradient by 5%.", "By Löwdin's projections, Ga's p orbital along the axis of Vzz holds 0.75 electrons, and the two across it 0.81 each on average. These counts move charge from anions to cations, so they compare only between sites with like neighbours, and to about 0.03 electron. In our tests an imbalance of under 0.2 electron followed the gradient poorly.", "At Ca and Pd, a coarser mesh of k-points may change the gradient by up to a quarter, or by 0.04 × 10²¹ V/m² where it is small.", "The remaining notes are on the crystal's structure and ground state.", "Learned potentials relaxed some other structures of this formula and put them higher, and DFT didn't calculate them, so one may still be lower."]}, "run_times": {"this_property": ["Our DFT code, r²SCAN single point with electric field gradients, 2 runs (12 atoms): 12 s (400 k-points) and 19 s (770 k-points) on 16 vCPUs (AMD EPYC).", "Our DFT code, r²SCAN single point (12 atoms, 400 k-points): 14 s on 16 vCPUs (AMD EPYC).", "Together these used 12 vCPU-minutes."]}}